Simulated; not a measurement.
{"formula": "La2PtCu", "space_group": "Pmc2_1", "property": "surface energy and work function", "of": {"face": "(0 1 0)", "terminations": ["half a plane of LaCu, with LaCu at 1.39 Å beneath it as cut", "half a plane of LaCu, with LaPt at 1.52 Å beneath it as cut"]}, "method": {"name": "r²SCAN on a slab", "program": "dft", "known_error": "In our r²SCAN tests, work functions were 0.2 eV too low on average and up to 0.7 (37 faces of 16 crystals), and five elements' mean surface energies within 21% of measurement; compounds' are untested."}, "notes": ["The surface stress is rough: in our test on one face of a metal, it went from 0.8 to 1.9 N/m with the mesh and the thickness.", "The cut leaves half of one plane on each side, and a face that ends in a whole plane can have very different values.", "The cut breaks 14.4 La–La (3.78 to 3.94 Å), 12.9 La–Cu (3.07 to 3.17 Å), 7.2 La–Pt (3.06 to 3.10 Å) and 2.9 Pt–Cu (2.80 Å) bonds per nm², for the two new faces together.", "The slab's two sides differ, so its energy and stress are their means, and any pair of numbers is in the order of the terminations.", "The slab is bare and stoichiometric. A learned potential (PET-OMat) chose its cut and starting positions, from which r²SCAN relaxed it, with its middle held. A reconstruction may have been missed, and no other thickness was tried.", "The values leave out spin–orbit coupling."], "values": {"mean_surface_energy_J_per_m2": 0.97, "work_function_eV": [2.73, 2.7], "mean_tensile_surface_stress_averaged_over_directions_N_per_m": 1.0, "outer_atoms_move_out_from_slab_middle_A": [{"La": -0.12, "Cu": -0.31}, {"La": 0.01, "Cu": -0.32}]}, "structure": {"cell": {"a": 4.594, "b": 5.777, "c": 7.576}, "sites": [["La", "2a", 0, 0.1222, 0], ["La", "2b", 0.5, 0.3875, 0.3701], ["Pt", "2a", 0, 0.3783, 0.6459], ["Cu", "2b", 0.5, 0.1188, 0.7216]], "relaxed_in": "r²SCAN", "starting_structure": "a calculated one from the Open Quantum Materials Database", "slab": {"atoms": 48, "thickness_A": 17.3, "surface_cell": {"a": 4.59, "b": 15.15, "gamma": 90.0}}}, "ground_state": {"method": "r²SCAN", "program": "dft", "energy_above_hull_meV_per_atom": 13, "magnetic_order": "none"}, "notes_on_the_results": {"notes": ["Another cut of this face gives 0.93 J/m², as the mean of its two sides.", "Another cut of this face gives 1.0 J/m²."]}, "run_times": {"this_property": ["The learned potential PET-OMat, first guess at the structure, which DFT may not use (8 atoms): 8 s on 4 vCPUs (AMD EPYC).", "The learned potential PET-OMat, screening and relaxations of candidate slabs, 4 runs (at most 112 atoms): from 44 s (1 face) to 2.3 min (13 faces) on 16 vCPUs, summing to 4.6 min.", "r²SCAN relaxation in a fixed cell, 6 runs (cell with vacuum): from 34 s (24 atoms, 40 k-points, 5 steps) to 2.6 min (48 atoms, 24 k-points, 6 steps) on 16 vCPUs, summing to 8.4 min.", "r²SCAN single point, 11 runs: from 19 s (8 atoms, 1,152 k-points) to 4.9 min (48 atoms, 48 k-points, cell with vacuum) on 16 vCPUs, summing to 16 min.", "Together these used 7.8 vCPU-hours.", "These runs were for 6 cuts of its faces together."]}}